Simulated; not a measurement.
{"formula": "CaLa5Ga6", "space_group": "Cmmm", "property": "optical response and colour of a metal", "method": {"name": "r²SCAN", "program": "dft", "known_error": "In our tests on 21 metals, its reflectance near 633 nm missed the measured one by 4 percentage points in the median, but by 19 to 28 in copper, TiN and AuAl₂, and in an earlier test by 38 in VN."}, "notes": ["The spectrum is that of independent particles, without local fields or spin–orbit coupling. The free electrons' damping isn't calculated, but taken as 0.1 eV. The transitions between bands are smeared by 0.1 eV, and their lifetimes, which would smooth peaks and dips, are left out.", "A reflectance is a flat surface's at normal incidence, and the colour is that of its mirror reflection in daylight. They and ε are means over polarisations. The film is free-standing and has that mean ε, and the sunlight is AM1.5G. The sphere is far smaller than the wavelength, and a value for a range is a mean over photon energy.", "r²SCAN misplaces the f levels of La, so the transitions from or to them are unreliable.", "The lowest plasmon is taken as the first energy at which ε₁ rises through zero with an ε₂ under 2, or under 5 if that zero is sharp. The strongest peak of energy loss can lie far higher. Over 8 eV ε₁ often grazes zero, so the plasmon can be many eV wide, and another zero could have counted. Its energy hasn't been tested against measurement."], "values": {"unscreened_plasma_energy_of_free_electrons_eV": 3.39, "least_unscreened_plasma_energy_over_polarisations_eV": 3.18, "polarisation_of_plasmon_and_onset": "none, as they are those of the mean ε", "lowest_plasmon_eV": 11.27, "interband_onset_eV": null, "reflectance_percent": {"450 nm": 63, "550 nm": 67, "633 nm": 64, "650 nm": 63}, "permittivity_at_633_nm": {"ε1": -6.1, "ε2": 30}, "interband_ε2": {"0.5 eV": 24, "0.75 eV": 24, "1 eV": 35, "1.25 eV": 40, "1.5 eV": 36, "2 eV": 29, "3 eV": 9.5, "5 eV": 5.3}, "plasmonic_quality_−ε1/ε2_at_633_nm": 0.21, "colour_CIELAB": {"L*": 85, "a*": -3, "b*": 2, "C*": 4}, "sunlight_absorbed_by_an_opaque_piece_percent": 38, "daylight_through_a_10_nm_film_percent": 17, "width_of_hyperbolic_range_eV": 0.0, "absorption_of_a_small_sphere_in_water_um2_per_um3": {"400 to 700 nm": 16, "700 to 1350 nm": 3.6}, "mean_interband_ε2_from_800_to_2500_nm": 32}, "structure": {"cell": {"a": 5.29, "b": 15.918, "c": 7.535}, "sites": [["Ca", "2a", 0, 0, 0], ["La", "2d", 0, 0, 0.5], ["La", "4i", 0, 0.3387, 0], ["La", "4j", 0, 0.3292, 0.5], ["Ga", "4l", 0, 0.5, 0.2505], ["Ga", "8n", 0, 0.1634, 0.2425]], "relaxed_in": "r²SCAN", "starting_structure": "a calculated one from the Alexandria database"}, "ground_state": {"method": "r²SCAN", "program": "dft", "energy_above_hull_meV_per_atom": 77, "magnetic_order": "none"}, "notes_on_the_results": {"notes": ["The free electrons' plasma energy is 3.39 eV (3.5 along a, 3.2 along b and 3.5 along c). The mean ε₁ first rises through zero at 0.64 eV, but with an ε₂ of 26 that is too damped to count as a plasmon. The lowest zero that is sharp, or has little loss, is the plasmon at 11.27 eV.", "Up to 8 eV, the mean ε₂ of the transitions between bands has local peaks of 41 at 1.2 eV and 6.9 at 5.8 eV. It is already over 1 at 0.3 eV, the lowest energy that is looked at, so no onset is given. A clear window, in which it stays under 1 just above the plasmon, is looked for only where the plasmon lies under 5 eV.", "The absorption of a small sphere of it in water has no strong, clear peak between 0.5 and 5 eV, but rises to 89 μm² per μm³ by 5 eV. The sphere's plasmon needs ε₁ near −3.5 and a small ε₂."]}, "run_times": {"this_property": ["r²SCAN single point with independent-particle optics (12 atoms, 192 k-points, 96-point k-mesh for the optics, 226 bands, k·p interpolation between the k-points): 4.4 min on 4 vCPUs (AMD EPYC)."]}}